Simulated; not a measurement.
{"formula": "Ca2RhGa2", "space_group": "C2/m", "property": "Bader charges", "method": {"name": "r²SCAN, with Bader's analysis of the density", "program": "our DFT code", "known_error": "In our tests on over 100 crystals, our DFT code's and VASP's mean charges of an element differed by 0.01 e in the median, and by about 0.3 e at most, in perchlorates, where our DFT code's match a calculation with all the electrons."}, "notes": ["Sites are numbered by element in the order of the structure's list, and are given only where an element's atoms differ by 0.05 e or more.", "A Bader charge is not an oxidation state: in a salt it's usually smaller, and in an alloy it also counts how the atoms share the space.", "Our own script averages the atoms' charges, and gives any maximum of the density on a bond between two like atoms of a non-metal or metalloid to those atoms.", "Electrons between the atoms, as in an electride, count as an atom's unless the density has a maximum there."], "structure": {"cell": {"a": 10.612, "b": 4.438, "c": 10.757, "beta": 118.86}, "sites": [["Ca", "4i", 0.0008, 0, 0.3326], ["Ca", "4i", 0.1949, 0, 0.1129], ["Rh", "4i", 0.2796, 0, 0.6319], ["Ga", "4i", 0.3429, 0, 0.4361], ["Ga", "4i", 0.4939, 0, 0.8764]], "relaxed_in": "r²SCAN", "starting_structure": "a calculated one from the Alexandria database"}, "values": {"mean_charges_e": {"Ca": 1.34, "Rh": -1.27, "Ga": -0.7}, "charges_of_unlike_sites_e": {"Ga1": -0.23, "Ga2": -1.18}, "mean_basin_volumes_Å3": {"Ca": 15.2, "Rh": 26.3, "Ga": 27.1}}, "ground_state": {"method": "r²SCAN", "program": "our DFT code", "energy_above_hull_meV_per_atom": 28, "magnetic_order": "none"}, "run_times": {"this_property": ["Our DFT code, r²SCAN single point with Bader charges (10 atoms, 450 k-points): 19 s on 16 vCPUs (AMD EPYC)."]}}